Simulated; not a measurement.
{"formula": "BaZnPF", "space_group": "P4/nmm", "property": "Seebeck coefficient against doping and temperature", "of": {"carriers": "electrons"}, "method": {"name": "Boltzmann equation at a constant relaxation time, on HSE06's bands with spin–orbit coupling, as our own script fitted them to its levels and r²SCAN's", "program": "The DFT code and BoltzTraP2 26.3.1", "known_error": "In our tests on 16 doped crystals with gaps under 1 eV in r²SCAN, it missed 66 measured coefficients by 20 μV/K in the median, and nine in ten by under 70. Our checks add no k-points between the lines that a note describes, so a value can occasionally be off by several times what they show, above all where many bands cross near an edge, as in a supercell."}, "notes": ["Each mass is that of one parabolic band with as many electrons and the same conductivity or Seebeck coefficient.", "While one sign of carrier conducts, the coefficient depends on how the relaxation time changes with energy, and not on its length. The second set of values has scattering in proportion to the density of states, which in doped crystals missed measurements by more, nearly always falling short, and sometimes had the wrong sign.", "The highest power factor is sought among the dopings of 10¹⁷ to 10²¹ per cm³ that give the coefficient the carriers' own sign, and leave the Fermi level within 0.5 eV of the gap.", "Doping only moves the Fermi level in the static crystal's bands, which is crude at 10²¹ per cm³. Phonon drag and polarons are left out, and whether the crystal can be so doped or so heated isn't calculated."], "caution": "Some of these results are doubtful; see the notes after them.", "structure": {"origin_choice": 2, "cell": {"a": 4.141, "c": 9.497}, "sites": [["Ba", "2c", 0.25, 0.25, 0.3312], ["Zn", "2a", 0.75, 0.25, 0], ["P", "2c", 0.25, 0.25, 0.8531], ["F", "2b", 0.75, 0.25, 0.5]], "relaxed_in": "r²SCAN", "starting_structure": "a measured one from the Crystallography Open Database"}, "values": {"net_doping_per_cm3": [1e+18, 1e+19, 1e+20, 1e+21], "seebeck_coefficient_microvolt_per_K": {"300 K": [-376, -190, -54, null], "600 K": [-466, -272, -98, null], "900 K": [-511, -316, -130, null]}, "seebeck_coefficient_with_scattering_by_density_of_states_microvolt_per_K": {"300 K": [-324, -142, -44, null], "600 K": [-418, -227, -78, null], "900 K": [-472, -278, -105, null]}, "seebeck_coefficient_by_axis_microvolt_per_K": {"a": {"300 K": [-377, -191, -55, null], "600 K": [-468, -273, -99, null], "900 K": [-512, -317, -131, null]}, "c": {"300 K": [-351, -160, -14, null], "600 K": [-417, -220, -45, null], "900 K": [-456, -259, -76, null]}}, "conductivity_over_relaxation_time_1e18_per_ohm_m_s": {"300 K": [0.11, 1.1, 9.6, null], "600 K": [0.1, 1.0, 9.3, null], "900 K": [0.096, 0.95, 8.9, null]}, "conductivity_over_relaxation_time_by_axis_1e18_per_ohm_m_s": {"a": {"300 K": [0.15, 1.5, 14, null], "600 K": [0.15, 1.5, 14, null], "900 K": [0.14, 1.4, 13, null]}, "c": {"300 K": [0.014, 0.13, 0.53, null], "600 K": [0.0097, 0.091, 0.48, null], "900 K": [0.0072, 0.068, 0.42, null]}}, "undoped_seebeck_coefficient_microvolt_per_K": {"600 K": -425, "900 K": -266}, "undoped_seebeck_coefficient_with_scattering_by_density_of_states_microvolt_per_K": {"600 K": -966, "900 K": -654}, "undoped_seebeck_coefficient_by_axis_microvolt_per_K": {"a": {"600 K": -410, "900 K": -258}, "c": {"600 K": -1049, "900 K": -699}}, "undoped_conductivity_over_relaxation_time_1e18_per_ohm_m_s": {"600 K": 8e-05, "900 K": 0.0066}, "undoped_conductivity_over_relaxation_time_by_axis_1e18_per_ohm_m_s": {"a": {"600 K": 0.00012, "900 K": 0.0097}, "c": {"600 K": 5.6e-06, "900 K": 0.00035}}, "undoped_carriers_of_each_sign_per_cm3": {"600 K": 570000000000000.0, "900 K": 4.9e+16}, "fermi_level_above_the_conduction_band_bottom_eV": {"300 K": [-0.05, 0.03, 0.18, null], "600 K": [-0.15, -0.02, 0.17, null], "900 K": [-0.27, -0.09, 0.15, null]}, "conductivity_mass_in_electron_masses": {"300 K": [0.26, 0.27, 0.29, null], "600 K": [0.28, 0.28, 0.3, null], "900 K": [0.29, 0.3, 0.32, null]}, "seebeck_mass_in_electron_masses": {"300 K": [0.4, 0.41, 0.4, null], "600 K": [0.4, 0.4, 0.38, null], "900 K": [0.39, 0.39, 0.36, null]}, "highest_power_factor_over_relaxation_time_1e10_W_per_m_K2_s": {"300 K": 4.2, "600 K": 10, "900 K": 16}, "doping_at_that_power_factor_per_cm3": {"300 K": 3e+19, "600 K": 4e+19, "900 K": 7e+19}, "seebeck_coefficient_at_that_power_factor_microvolt_per_K": {"300 K": -123, "600 K": -154, "900 K": -162}, "gap_of_these_bands_eV": 1.19}, "ground_state": {"method": "r²SCAN", "program": "dft", "energy_above_hull_meV_per_atom": 0, "magnetic_order": "none"}, "notes_on_the_results": {"notes": ["The bands are r²SCAN's, corrected by a fit to HSE06's own levels at 53 k-points. Near the edges the fit misses a point that is left out of it by about 2 meV, on average.", "The bands have a gap of 1.19 eV, against a gap of 0.70 eV in r²SCAN with spin–orbit coupling.", "Within 0.3 eV of their bottom, the conduction bands have minima at Γ (one valley).", "The sums count the calculated bands' states within 1.2 eV of the band edges, with BoltzTraP2's limit on the Fermi function's argument (fd._FD_XMAX) set to 60. For the second set, our script finds the mean squared velocity at each energy in bins of 0.005 meV, on up to eight randomly shifted k-meshes.", "BoltzTraP2 interpolated the bands from 420 k-points that symmetry leaves distinct, and misses further points near the edges by about 1 meV. The crystal's lattice planes lie up to 9.5 Å apart, so each k-point near a band edge was put on a line of 16 across the zone, at right angles to those planes. As a check, the sums were repeated with lines of half as many, and with a Fourier series that is smoother from one line to the next, each time with other random shifts. That changes the given tables of Seebeck coefficients and conductivities by 1% or less, with a coefficient's size taken as at least 86 μV/K and at most 500.", "The undoped values hang on the gap, and the coefficient above all on the assumption that electrons and holes have the same relaxation time. At 600 and 900 K they hold only for a perfect crystal, since a real one's defects can outnumber so few carriers. At 300 K so few carriers cross the gap that they aren't given.", "A null Seebeck coefficient at one doping is where the Fermi level would lie over 0.5 eV beyond the gap, which wasn't calculated.", "The values without an axis are for grains of all orientations side by side. It can conduct under 5% as well along c as it does at best, so the coefficient there is of little use, and a few carriers of the other sign can set it.", "The remaining notes are on the crystal's structure and ground state.", "At its size, the gap in r²SCAN is typically 20 to 40% too narrow, by our tests, and can be under half the real one."]}, "run_times": {"this_property": ["r²SCAN+SOC single point with band energies, 5 runs (8 atoms, 100 k-points): from 11 s (bands at 40 k-points) to 22 s (bands at 136 k-points) on 16 vCPUs (AMD EPYC), summing to 73 s.", "r²SCAN+SOC single point with band energies (8 atoms, 100 k-points, bands at 10 k-points): 22 s on 4 vCPUs (AMD EPYC).", "Gaussian-process model of a hybrid's correction to the bands, 3 runs: 1 to 2 s each on 4 vCPUs (AMD EPYC), summing to 4 s.", "HSE06+SOC single point with band energies, 2 runs (8 atoms, 36 k-points, light settings): 51 s (bands at 19 k-points) and 83 s (bands at 24 k-points) on 16 vCPUs (AMD EPYC).", "BoltzTraP2, band interpolation and Boltzmann transport, 3 runs (8 atoms, 6 bands): from 11 s (231 irreducible k-points) to 12 s (420 irreducible k-points) on 4 vCPUs (Intel Xeon), summing to 35 s.", "BoltzTraP2, band interpolation and search for valleys (8 atoms, 6 bands, 174 irreducible k-points): 4 s on 4 vCPUs (Intel Xeon).", "Together these used 60 vCPU-minutes."]}}